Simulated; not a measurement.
{"material": "GaSb/MgS₀.₄₃₇₅Te₀.₅₆₂₅ on GaSb(110)", "family": "junctions between semiconductors of different families", "design": {"substrate": "GaSb", "face": "110", "first": "GaSb", "second": "MgS0.4375Te0.5625"}, "junction": "GaSb/MgS₀.₄₃₇₅Te₀.₅₆₂₅ on GaSb(110)", "substrate": "GaSb", "face": "110", "method": "VASP. Each layer is strained to the substrate's lattice and relaxed in r²SCAN+rVV10. Its band edges are HSE06's, plus the shift that spin–orbit coupling gives the valence edge in r²SCAN. A superlattice of the two, relaxed in r²SCAN, lines them up. An alloy's conduction edge is the centre of its lowest unfolded valley. Its valence edge comes from the centre of its cell's three top levels, split again by the standard three-band formula, with its parents' calculated splitting under this strain and the cell's own strength of spin–orbit coupling.", "check_against_measurements": {"summary": "Against 14 measured junctions between families, the barrier for holes missed by 0.38 eV on average and by up to 0.75. Ten have germanium or its tin alloy as one side, six of them from one laboratory, and all ten steps came out too large in size. Only two join a III–V to a II–VI, and both came out about 0.2 eV too small. The other two, with silicon and copper chloride, came out 0.6 eV too small, and silicon-rich layers were left out of these rules after that was seen. Ten were measured on (001), where the offset depends on the interface's make-up, and all were calculated on (110). Barriers for electrons missed by 0.34 on average, their changes were no better than predicting none, and the gaps weren't scored.", "properties": {"barrier for holes": {"bar": "missed, with values 0.38 eV off on average against a bar of 0.34, though its error in a change is 0.17 where predicting no change has 0.49", "least_change_taken_as_resolved": "0.65 eV"}}, "failed": {"barrier for electrons": "an error in a change of 0.34 eV, against a bar of 0.17 and 0.33 for predicting no change"}}, "limits": "The atoms are at rest and the interfaces abrupt. Each layer is taken as coherent and uniform, whether or not it could be grown so. This method's gaps are mostly too small, by up to about 0.3 eV in cubic III–V compounds, 0.5 in cubic II–VI ones and 0.9 in ZnO, so it can close a narrow gap that is really open. Real interfaces between families mix and dope each other, which is left out. Against the centre of the top levels in cells of 256 atoms, in r²SCAN without spin–orbit coupling, an alloy's valence edge was mostly within 0.04 eV, but up to 0.12 too low in alloys of very unlike anions, whose highest, partly localised level lay up to 0.18 above it. The small cell also mixes the valleys, so the conduction edge can lie 0.3 eV above the cell's lowest level, and is then uncertain by about 0.1.", "definition": "A barrier is the step in energy that a carrier meets in passing from the first layer into the second, as the mean of the superlattice's two interfaces. For electrons it is the second layer's conduction edge less the first's, and for holes the first layer's valence edge less the second's.", "barriers_eV": {"HSE06": {"electrons": 0.458, "holes": 1.709}, "HSE06 with spin–orbit coupling": {"electrons": 0.458, "holes": 1.765}}, "alignment_as_calculated": "of type I, with both carriers in the first layer, though its smaller barrier is near enough to zero for the method's error to change the type", "first_layer": {"material": "GaSb", "cell": "four atoms", "unstrained_a_by_Vegards_law_A": 6.109, "mean_strain_in_plane_percent": 0.0, "strain_along_growth_axis_percent": 0.0, "mean_tensile_stress_in_plane_GPa": -0.1, "mean_bond_lengths_A": {"Ga–Sb": 2.645}, "band_gap_eV": {"HSE06": 0.815, "HSE06 with spin–orbit coupling": 0.593}, "HSE06_valleys_above_conduction_edge_eV": {"Γ": [-0.0], "L": [0.19, 0.19, 0.19, 0.19], "Δ": [0.55, 0.55, 0.55], "X": [0.6, 0.6, 0.6]}, "r2SCAN_splitting_of_top_two_valence_bands_eV": 0.0, "structure_before_relaxing": {"cell_A": [[4.32, 0.0, 0.0], [0.0, 6.109, 0.0], [0.0, 0.0, 4.32]], "symbols": ["Ga", "Sb", "Ga", "Sb"], "positions_A": [[0.0, 0.0, 1.08], [0.0, 1.527, 3.24], [2.16, 3.054, 3.24], [2.16, 4.582, 1.08]]}, "structure_after_relaxing": {"cell_A": [[4.32, 0.0, 0.0], [0.0, 6.109, 0.0], [0.0, 0.0, 4.32]], "symbols": ["Ga", "Sb", "Ga", "Sb"], "positions_A": [[0.0, 0.0, 1.08], [0.0, 1.527, 3.24], [2.16, 3.054, 3.24], [2.16, 4.582, 1.08]]}}, "second_layer": {"material": "MgS0.4375Te0.5625", "cell": "one special quasirandom structure of 32 atoms", "unstrained_a_by_Vegards_law_A": 6.1, "mean_strain_in_plane_percent": 0.15, "strain_along_growth_axis_percent": -0.29, "mean_tensile_stress_in_plane_GPa": 0.5, "mean_bond_lengths_A": {"Mg–S": 2.493, "Mg–Te": 2.773}, "band_gap_eV": {"HSE06": 2.982, "HSE06 with spin–orbit coupling": 2.817}, "HSE06_valleys_above_conduction_edge_eV": {"Γ": [0.0], "X": [0.43, 0.42, 0.38], "Δ": [0.6, 0.6, 0.55], "L": [1.24, 1.24, 1.23, 1.24]}, "splitting_of_top_two_valence_bands_from_its_parents_under_this_strain_eV": 0.01, "small_cells_own_highest_level_above_the_valence_edge_eV": 0.087, "structure_before_relaxing": {"cell_A": [[8.639, 0.0, 0.0], [0.0, 12.218, 0.0], [0.0, 0.0, 8.619]], "symbols": ["Mg", "S", "Mg", "S", "Mg", "Te", "Mg", "Te", "Mg", "S", "Mg", "S", "Mg", "Te", "Mg", "S", "Mg", "Te", "Mg", "Te", "Mg", "Te", "Mg", "Te", "Mg", "S", "Mg", "S", "Mg", "Te", "Mg", "Te"], "positions_A": [[0.0, 0.0, 1.077], [0.0, 1.527, 3.232], [2.16, 3.054, 3.232], [2.16, 4.582, 1.077], [0.0, 0.0, 5.387], [0.0, 1.527, 7.542], [2.16, 3.054, 7.542], [2.16, 4.582, 5.387], [0.0, 6.109, 1.077], [0.0, 7.636, 3.232], [2.16, 9.164, 3.232], [2.16, 10.691, 1.077], [0.0, 6.109, 5.387], [0.0, 7.636, 7.542], [2.16, 9.164, 7.542], [2.16, 10.691, 5.387], [4.32, 0.0, 1.077], [4.32, 1.527, 3.232], [6.48, 3.054, 3.232], [6.48, 4.582, 1.077], [4.32, 0.0, 5.387], [4.32, 1.527, 7.542], [6.48, 3.054, 7.542], [6.48, 4.582, 5.387], [4.32, 6.109, 1.077], [4.32, 7.636, 3.232], [6.48, 9.164, 3.232], [6.48, 10.691, 1.077], [4.32, 6.109, 5.387], [4.32, 7.636, 7.542], [6.48, 9.164, 7.542], [6.48, 10.691, 5.387]]}, "structure_after_relaxing": {"cell_A": [[8.639, 0.0, 0.0], [0.0, 12.218, 0.0], [0.0, 0.0, 8.602]], "symbols": ["Mg", "S", "Mg", "S", "Mg", "Te", "Mg", "Te", "Mg", "S", "Mg", "S", "Mg", "Te", "Mg", "S", "Mg", "Te", "Mg", "Te", "Mg", "Te", "Mg", "Te", "Mg", "S", "Mg", "S", "Mg", "Te", "Mg", "Te"], "positions_A": [[0.006, -0.208, 1.262], [0.075, 1.404, 3.157], [1.966, 3.015, 3.042], [2.117, 4.641, 1.178], [0.221, -0.032, 5.167], [0.054, 1.398, 7.572], [2.138, 3.24, 7.739], [2.147, 4.628, 5.307], [0.17, 6.165, 1.262], [0.076, 7.759, 3.154], [2.173, 9.175, 3.206], [2.123, 10.643, 1.18], [0.005, 6.365, 5.186], [0.064, 7.728, 7.591], [2.126, 9.532, 7.534], [2.131, 10.614, 5.272], [4.316, -0.369, 1.148], [4.259, 1.465, 3.176], [6.678, 2.8, 3.211], [6.484, 4.643, 1.15], [4.144, -0.199, 5.332], [4.231, 1.387, 7.593], [6.454, 3.023, 7.514], [6.494, 4.643, 5.281], [4.107, 6.134, 1.269], [4.27, 7.764, 3.141], [6.505, 8.969, 3.037], [6.517, 10.645, 1.205], [4.314, 6.356, 5.164], [4.257, 7.755, 7.588], [6.507, 9.341, 7.737], [6.542, 10.626, 5.277]]}}, "superlattice_before_relaxing": {"cell_A": [[8.639, 0.0, 0.0], [0.0, 12.218, 0.0], [0.0, 0.0, 34.483]], "symbols": ["Ga", "Sb", "Ga", "Sb", "Ga", "Sb", "Ga", "Sb", "Ga", "Sb", "Ga", "Sb", "Ga", "Sb", "Ga", "Sb", "Ga", "Sb", "Ga", "Sb", "Ga", "Sb", "Ga", "Sb", "Ga", "Sb", "Ga", "Sb", "Ga", "Sb", "Ga", "Sb", "Ga", "Sb", "Ga", "Sb", "Ga", "Sb", "Ga", "Sb", "Ga", "Sb", "Ga", "Sb", "Ga", "Sb", "Ga", "Sb", "Ga", "Sb", "Ga", "Sb", "Ga", "Sb", "Ga", "Sb", "Ga", "Sb", "Ga", "Sb", "Ga", "Sb", "Ga", "Sb", "Mg", "S", "Mg", "S", "Mg", "Te", "Mg", "Te", "Mg", "S", "Mg", "S", "Mg", "Te", "Mg", "S", "Mg", "Te", "Mg", "Te", "Mg", "Te", "Mg", "Te", "Mg", "S", "Mg", "S", "Mg", "Te", "Mg", "Te", "Mg", "S", "Mg", "S", "Mg", "Te", "Mg", "Te", "Mg", "S", "Mg", "S", "Mg", "Te", "Mg", "S", "Mg", "Te", "Mg", "Te", "Mg", "Te", "Mg", "Te", "Mg", "S", "Mg", "S", "Mg", "Te", "Mg", "Te"], "positions_A": [[0.0, -0.0, 1.08], [0.0, 1.527, 3.24], [2.16, 3.054, 3.24], [2.16, 4.582, 1.08], [0.0, -0.0, 5.4], [0.0, 1.527, 7.56], [2.16, 3.054, 7.56], [2.16, 4.582, 5.4], [0.0, -0.0, 9.719], [0.0, 1.527, 11.879], [2.16, 3.054, 11.879], [2.16, 4.582, 9.719], [0.0, -0.0, 14.039], [0.0, 1.527, 16.199], [2.16, 3.054, 16.199], [2.16, 4.582, 14.039], [0.0, 6.109, 1.08], [0.0, 7.636, 3.24], [2.16, 9.164, 3.24], [2.16, 10.691, 1.08], [0.0, 6.109, 5.4], [0.0, 7.636, 7.56], [2.16, 9.164, 7.56], [2.16, 10.691, 5.4], [0.0, 6.109, 9.719], [0.0, 7.636, 11.879], [2.16, 9.164, 11.879], [2.16, 10.691, 9.719], [0.0, 6.109, 14.039], [0.0, 7.636, 16.199], [2.16, 9.164, 16.199], [2.16, 10.691, 14.039], [4.32, -0.0, 1.08], [4.32, 1.527, 3.24], [6.48, 3.054, 3.24], [6.48, 4.582, 1.08], [4.32, -0.0, 5.4], [4.32, 1.527, 7.56], [6.48, 3.054, 7.56], [6.48, 4.582, 5.4], [4.32, -0.0, 9.719], [4.32, 1.527, 11.879], [6.48, 3.054, 11.879], [6.48, 4.582, 9.719], [4.32, -0.0, 14.039], [4.32, 1.527, 16.199], [6.48, 3.054, 16.199], [6.48, 4.582, 14.039], [4.32, 6.109, 1.08], [4.32, 7.636, 3.24], [6.48, 9.164, 3.24], [6.48, 10.691, 1.08], [4.32, 6.109, 5.4], [4.32, 7.636, 7.56], [6.48, 9.164, 7.56], [6.48, 10.691, 5.4], [4.32, 6.109, 9.719], [4.32, 7.636, 11.879], [6.48, 9.164, 11.879], [6.48, 10.691, 9.719], [4.32, 6.109, 14.039], [4.32, 7.636, 16.199], [6.48, 9.164, 16.199], [6.48, 10.691, 14.039], [0.006, 12.01, 18.541], [0.075, 1.404, 20.436], [1.966, 3.015, 20.321], [2.117, 4.641, 18.457], [0.221, 12.186, 22.446], [0.054, 1.398, 24.851], [2.138, 3.24, 25.018], [2.147, 4.628, 22.586], [0.17, 6.165, 18.541], [0.076, 7.759, 20.433], [2.173, 9.175, 20.485], [2.123, 10.643, 18.459], [0.005, 6.365, 22.465], [0.064, 7.728, 24.87], [2.126, 9.532, 24.812], [2.131, 10.614, 22.551], [4.316, 11.849, 18.426], [4.259, 1.465, 20.455], [6.678, 2.8, 20.49], [6.484, 4.643, 18.429], [4.144, 12.019, 22.611], [4.231, 1.387, 24.872], [6.454, 3.023, 24.792], [6.494, 4.643, 22.56], [4.107, 6.134, 18.548], [4.27, 7.764, 20.419], [6.505, 8.969, 20.316], [6.517, 10.645, 18.484], [4.314, 6.356, 22.442], [4.257, 7.755, 24.867], [6.507, 9.341, 25.016], [6.542, 10.626, 22.556], [0.006, 12.01, 27.143], [0.075, 1.404, 29.037], [1.966, 3.015, 28.923], [2.117, 4.641, 27.059], [0.221, 12.186, 31.048], [0.054, 1.398, 33.453], [2.138, 3.24, 33.62], [2.147, 4.628, 31.188], [0.17, 6.165, 27.143], [0.076, 7.759, 29.035], [2.173, 9.175, 29.087], [2.123, 10.643, 27.061], [0.005, 6.365, 31.067], [0.064, 7.728, 33.472], [2.126, 9.532, 33.414], [2.131, 10.614, 31.153], [4.316, 11.849, 27.028], [4.259, 1.465, 29.057], [6.678, 2.8, 29.092], [6.484, 4.643, 27.03], [4.144, 12.019, 31.213], [4.231, 1.387, 33.474], [6.454, 3.023, 33.394], [6.494, 4.643, 31.161], [4.107, 6.134, 27.149], [4.27, 7.764, 29.021], [6.505, 8.969, 28.917], [6.517, 10.645, 27.086], [4.314, 6.356, 31.044], [4.257, 7.755, 33.469], [6.507, 9.341, 33.618], [6.542, 10.626, 31.158]]}, "superlattice_after_relaxing": {"cell_A": [[8.639, 0.0, 0.0], [0.0, 12.218, 0.0], [0.0, 0.0, 34.483]], "symbols": ["Ga", "Sb", "Ga", "Sb", "Ga", "Sb", "Ga", "Sb", "Ga", "Sb", "Ga", "Sb", "Ga", "Sb", "Ga", "Sb", "Ga", "Sb", "Ga", "Sb", "Ga", "Sb", "Ga", "Sb", "Ga", "Sb", "Ga", "Sb", "Ga", "Sb", "Ga", "Sb", "Ga", "Sb", "Ga", "Sb", "Ga", "Sb", "Ga", "Sb", "Ga", "Sb", "Ga", "Sb", "Ga", "Sb", "Ga", "Sb", "Ga", "Sb", "Ga", "Sb", "Ga", "Sb", "Ga", "Sb", "Ga", "Sb", "Ga", "Sb", "Ga", "Sb", "Ga", "Sb", "Mg", "S", "Mg", "S", "Mg", "Te", "Mg", "Te", "Mg", "S", "Mg", "S", "Mg", "Te", "Mg", "S", "Mg", "Te", "Mg", "Te", "Mg", "Te", "Mg", "Te", "Mg", "S", "Mg", "S", "Mg", "Te", "Mg", "Te", "Mg", "S", "Mg", "S", "Mg", "Te", "Mg", "Te", "Mg", "S", "Mg", "S", "Mg", "Te", "Mg", "S", "Mg", "Te", "Mg", "Te", "Mg", "Te", "Mg", "Te", "Mg", "S", "Mg", "S", "Mg", "Te", "Mg", "Te"], "positions_A": [[0.01, 0.065, 1.261], [-0.006, 1.731, 3.31], [2.156, 3.251, 3.344], [2.162, 4.678, 1.138], [-0.001, 0.179, 5.464], [0.001, 1.698, 7.638], [2.158, 3.231, 7.67], [2.157, 4.762, 5.51], [0.001, 0.179, 9.808], [-0.004, 1.715, 11.962], [2.159, 3.239, 12.001], [2.158, 4.764, 9.832], [0.009, 0.2, 14.125], [0.01, 1.589, 16.359], [2.158, 3.144, 16.278], [2.164, 4.767, 14.177], [0.007, 6.164, 1.266], [-0.005, 7.819, 3.32], [2.154, 9.341, 3.305], [2.162, 10.791, 1.108], [-0.002, 6.287, 5.479], [0.0, 7.821, 7.636], [2.157, 9.352, 7.649], [2.157, 10.865, 5.474], [0.0, 6.294, 9.791], [-0.005, 7.807, 11.959], [2.158, 9.328, 11.999], [2.157, 10.861, 9.828], [0.001, 6.3, 14.127], [0.02, 7.756, 16.319], [2.152, 9.29, 16.267], [2.166, 10.89, 14.147], [4.302, 0.076, 1.301], [4.317, 1.733, 3.339], [6.474, 3.262, 3.327], [6.471, 4.694, 1.122], [4.319, 0.172, 5.471], [4.316, 1.699, 7.631], [6.478, 3.224, 7.648], [6.479, 4.761, 5.498], [4.316, 0.171, 9.784], [4.322, 1.718, 11.922], [6.478, 3.249, 11.956], [6.48, 4.767, 9.795], [4.311, 0.22, 14.08], [4.307, 1.581, 16.317], [6.479, 3.074, 16.156], [6.475, 4.764, 14.127], [4.306, 6.187, 1.242], [4.32, 7.825, 3.314], [6.48, 9.354, 3.343], [6.47, 10.821, 1.168], [4.318, 6.288, 5.474], [4.316, 7.821, 7.639], [6.479, 9.345, 7.675], [6.48, 10.865, 5.51], [4.318, 6.293, 9.8], [4.322, 7.808, 11.971], [6.479, 9.344, 12.013], [6.48, 10.868, 9.84], [4.319, 6.316, 14.154], [4.302, 7.758, 16.367], [6.49, 9.253, 16.269], [6.474, 10.892, 14.172], [0.007, 11.899, 18.445], [0.081, 1.231, 20.404], [1.982, 2.819, 20.2], [2.133, 4.473, 18.353], [0.213, 12.021, 22.404], [0.067, 1.239, 24.787], [2.157, 3.069, 24.872], [2.145, 4.46, 22.453], [0.203, 6.034, 18.497], [0.067, 7.615, 20.397], [2.159, 9.013, 20.429], [2.128, 10.503, 18.392], [0.013, 6.204, 22.405], [0.06, 7.56, 24.802], [2.127, 9.352, 24.735], [2.124, 10.455, 22.492], [4.319, 11.74, 18.256], [4.265, 1.272, 20.382], [6.68, 2.61, 20.438], [6.501, 4.514, 18.418], [4.133, 11.857, 22.554], [4.254, 1.233, 24.805], [6.479, 2.864, 24.714], [6.496, 4.482, 22.481], [4.112, 5.987, 18.542], [4.258, 7.615, 20.411], [6.485, 8.807, 20.2], [6.514, 10.491, 18.344], [4.309, 6.184, 22.408], [4.26, 7.588, 24.807], [6.506, 9.179, 24.885], [6.531, 10.471, 22.439], [0.007, 11.832, 27.058], [0.073, 1.228, 28.951], [1.978, 2.817, 28.753], [2.137, 4.462, 26.913], [0.2, 12.014, 30.97], [0.024, 1.328, 33.327], [2.153, 3.08, 33.346], [2.127, 4.486, 30.957], [0.192, 5.979, 27.062], [0.063, 7.596, 28.934], [2.157, 8.995, 28.949], [2.127, 10.486, 26.956], [-0.004, 6.215, 30.973], [0.031, 7.549, 33.417], [2.13, 9.315, 33.204], [2.124, 10.452, 31.002], [4.319, 11.689, 26.954], [4.263, 1.278, 29.018], [6.677, 2.628, 29.014], [6.5, 4.469, 26.955], [4.144, 11.838, 31.193], [4.297, 1.335, 33.4], [6.486, 3.027, 33.384], [6.5, 4.492, 31.055], [4.125, 5.949, 27.07], [4.259, 7.594, 28.925], [6.485, 8.793, 28.762], [6.514, 10.481, 26.954], [4.313, 6.16, 30.932], [4.266, 7.555, 33.364], [6.479, 9.175, 33.426], [6.532, 10.452, 30.988]]}, "run_times": ["r²SCAN+rVV10 relaxation of a strained layer in VASP, 2 runs (4 to 32 atoms): 118 to 4,332 s each on 16 vCPUs (AMD EPYC).", "r²SCAN and HSE06 levels of a strained layer in VASP, 2 runs (4 to 32 atoms): 167 to 1,120 s each on 16 vCPUs (AMD EPYC, Intel Xeon).", "r²SCAN levels of a strained layer, without and with spin–orbit coupling, in VASP, 2 runs (4 to 32 atoms): 142 to 589 s each on 16 vCPUs (AMD EPYC).", "r²SCAN relaxation of the superlattice in VASP (128 atoms): 4,688 s on 60 vCPUs (AMD EPYC)."]}